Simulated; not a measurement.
{"formula": "Mn3Pd12Ag", "space_group": "P4/mmm", "property": "magnetic moments under pressure", "method": {"name": "r²SCAN, from cells of slightly less and more volume with the shape and atoms relaxed, at 0 K", "program": "dft", "known_error": "In our tests of r²SCAN on three strongly magnetic metals, the net moment's fall with pressure was within 12% of the measured one in two of them, but three times too small in YFe₂, and in 29 crystals whose d ln m/d ln V was 1 or more, another meta-GGA found no magnetic order in half, and typically differed by a factor of two in the rest."}, "notes": ["The remaining notes are on the crystal's structure and ground state.", "r²SCAN can give a metal moments that are too large, or that the real one lacks, and can choose the wrong order."], "caution": "The crystal's structure or ground state is in some doubt; see the notes after the results.", "values": {"log_moment_slope_with_log_volume": 0.25, "hydrostatic_bulk_modulus_GPa": 161}, "structure": {"cell": {"a": 3.913, "c": 15.688}, "sites": [["Mn", "1a", 0, 0, 0], ["Mn", "2g", 0, 0, 0.2483], ["Pd", "1c", 0.5, 0.5, 0], ["Pd", "1d", 0.5, 0.5, 0.5], ["Pd", "2h", 0.5, 0.5, 0.2476], ["Pd", "4i", 0, 0.5, 0.124], ["Pd", "4i", 0, 0.5, 0.3709], ["Ag", "1b", 0, 0, 0.5]], "relaxed_in": "r²SCAN", "starting_structure": "a calculated one from the Alexandria database"}, "ground_state": {"method": "r²SCAN", "program": "dft", "energy_above_hull_meV_per_atom": 8, "magnetic_order": "antiferromagnetic", "kind_of_order_is_decided_in_this_method": false}, "notes_on_the_results": {"notes": ["With 2% less and more volume (steps of 0.02 in ln V), and the shape and atoms relaxed, in the same magnetic order, the pressure changes by +3.39 and −3.04 GPa, which is a bulk modulus of 161 GPa. Each 1% of volume changes a by 0.33% and c by 0.33%.", "The integral of the spin density's size, which is 1.01 μB per atom, changes by −0.53% when squeezed and by +0.48% when stretched, so d ln m/d ln V is 0.25.", "The remaining notes are on the crystal's structure and ground state.", "The magnetic order is undecided, since the lowest states are too close to rank with confidence."]}, "run_times": {"this_property": ["r²SCAN relaxation in a fixed cell, 7 runs (32 atoms, 196 k-points, spin-polarised): from 78 s (1 step) to 2.4 min (3 steps) on 16 vCPUs (Intel Xeon), summing to 12 min."]}}